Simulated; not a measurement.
{"formula": "BaCrO4", "space_group": "Pnma", "property": "a calculation that gave no result", "of": "the paramagnet's gap, local moments and mass enhancement, from its d electrons' repulsion", "method": {"name": "DFT+DMFT, starting from the crystal as relaxed in r²SCAN", "program": "Quantum ESPRESSO 7.5", "settings": {"double_counting": "following", "bands": "pbesol", "kelvin": 600, "anion_u": true}, "in_general": "Dynamical mean-field theory solves open d shells' density–density repulsion by quantum Monte Carlo, without magnetic order, spin–orbit coupling or correlations between atoms. It starts from DFT, with a fixed U lowering anions' p levels. U is from linear response (±0.5 eV), and J 70% of the atom's. Gaps are mostly within 1 eV of measurement (Fe₂O₃'s is nearly doubled), γ within about threefold. Some Mott insulators stay metallic. This calculation starts from PBEsol's bands. In our tests its gaps on r²SCAN's and PBEsol's bands differed by up to about 0.8 eV, either way. On r²SCAN's its γ was lower in 9 of 10 metals, typically by 15%, and so further below measurement in 8. On r²SCAN's bands over a third of the high-spin oxides of Mn, Fe and Co didn't settle, and so got no values. On PBEsol's, the fluoride MnF₂'s gap is 2 to 4 eV too narrow. Quantum ESPRESSO gives the bands and U. TRIQS gives the orbitals and lattice sums, and w2dynamics the Monte Carlo, which TRIQS repeats. Our own scripts run the loop, fit the self-energy, and derive gaps, masses and γ."}, "notes": ["Its times may leave out other runs that it had begun."], "structure": {"cell": {"a": 9.102, "b": 5.534, "c": 7.337}, "sites": [["Ba", "4c", 0.1836, 0.25, 0.1556], ["Cr", "4c", 0.058, 0.25, 0.6939], ["O", "4c", 0.1822, 0.25, 0.5334], ["O", "4c", 0.3907, 0.25, 0.8856], ["O", "8d", 0.0816, 0.0091, 0.8222]], "relaxed_in": "r²SCAN", "starting_structure": "a calculated one from the Materials Project"}, "notes_on_the_results": {"notes": ["In PBEsol without spin, the d shell of Cr has under 0.25 states in the nearest 1.5 eV of the filled bands or of the empty ones. That is this method's cut-off, so it finds no open shell to correlate."]}, "run_times": {"this_calculation": ["Quantum ESPRESSO, PBEsol ground state with its orbital projections (24 atoms): 1.9 min on 16 vCPUs (AMD EPYC)."]}}